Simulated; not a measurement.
{"formula": "PuNi", "space_group": "Cmcm", "property": "optical response and colour of a metal", "method": {"name": "r²SCAN", "program": "dft", "known_error": "In our tests on 21 metals, its reflectance near 633 nm missed the measured one by 4 percentage points in the median, but by 19 to 28 in copper, TiN and AuAl₂, and in an earlier test by 38 in VN."}, "notes": ["The spectrum is that of independent particles, without local fields or spin–orbit coupling. The free electrons' damping isn't calculated, but taken as 0.1 eV. The transitions between bands are smeared by 0.1 eV, and their lifetimes, which would smooth peaks and dips, are left out.", "A reflectance is a flat surface's at normal incidence, and the colour is that of its mirror reflection in daylight. They and ε are means over polarisations. The film is free-standing and has that mean ε, and the sunlight is AM1.5G. The sphere is far smaller than the wavelength, and a value for a range is a mean over photon energy.", "These are the figures of the magnetic order that is given, and can change much with that order. The plasma energy and colour can be far off if the moments are false. Correlation, which makes the electrons of a narrow f band heavier, is left out, so the real plasma energies are probably lower. r²SCAN misplaces the f levels of Pu, so the transitions from or to them are unreliable.", "The lowest plasmon is taken as the first energy at which ε₁ rises through zero with an ε₂ under 2, or under 5 if that zero is sharp. The strongest peak of energy loss can lie far higher. Over 8 eV ε₁ often grazes zero, so the plasmon can be many eV wide, and another zero could have counted. Its energy hasn't been tested against measurement.", "The remaining notes are on the crystal's structure and ground state.", "A partly filled 5f shell has several states in r²SCAN, and a calculation can end in one that is up to 0.1 eV per atom above the lowest, with another gap and another ranking of the magnetic orders. In our tests, r²SCAN's volumes for metals with moments on plutonium ran from 6% too small to 10% too large.", "The ground state's moments on plutonium are the spins alone, without the orbital moments that spin–orbit coupling brings. The real moments on plutonium, and their order, may be quite different, and in many such metals they vanish.", "DFT can miss strong correlation in the 5f bands of plutonium, so the real states at the Fermi level may be quite different.", "r²SCAN can give a metal moments that are too large, or that the real one lacks, and can choose the wrong order."], "structure": {"cell": {"a": 3.66, "b": 11.001, "c": 3.897}, "sites": [["Pu", "4c", 0, 0.1458, 0.25], ["Ni", "4c", 0, 0.4326, 0.25]], "relaxed_in": "r²SCAN", "starting_structure": "a calculated one from the Materials Project"}, "values": {"unscreened_plasma_energy_of_free_electrons_eV": 4.0, "least_unscreened_plasma_energy_over_polarisations_eV": 3.47, "polarisation_of_plasmon_and_onset": "along a", "lowest_plasmon_eV": 12.97, "interband_onset_eV": null, "reflectance_percent": {"450 nm": 58, "550 nm": 57, "633 nm": 58, "650 nm": 58}, "permittivity_at_633_nm": {"ε1": -1.2, "ε2": 24}, "interband_ε2": {"0.5 eV": 52, "0.75 eV": 41, "1 eV": 32, "1.25 eV": 34, "1.5 eV": 32, "2 eV": 24, "3 eV": 16, "5 eV": 7.5}, "plasmonic_quality_−ε1/ε2_at_633_nm": 0.05, "colour_CIELAB": {"L*": 81, "a*": 0, "b*": -1, "C*": 1}, "sunlight_absorbed_by_an_opaque_piece_percent": 40, "daylight_through_a_10_nm_film_percent": 19, "width_of_hyperbolic_range_eV": 0.0, "absorption_of_a_small_sphere_in_water_um2_per_um3": {"400 to 700 nm": 13, "700 to 1350 nm": 4.4}, "mean_interband_ε2_from_800_to_2500_nm": 37}, "ground_state": {"method": "r²SCAN", "program": "dft", "energy_above_hull_meV_per_atom": 29, "magnetic_order": "ferromagnetic"}, "notes_on_the_results": {"notes": ["The DFT code found the electrons' ground state again for the spectrum, with its own PAW datasets, at the structure that an earlier build had relaxed. The spectrum's ε₁ includes, at each photon energy, the part from the empty bands above those that are summed, and from the atoms' cores where their datasets allow that.", "The free electrons' plasma energy is 4.00 eV (4.3 along a, 3.5 along b and 4.2 along c). The plasmon is given for light polarised along a, where the crystal conducts best. That polarisation's ε₁ first rises through zero at 1.05 eV, but with an ε₂ of 27 that is too damped to count as a plasmon. The lowest zero that is sharp, or has little loss, is the plasmon at 12.97 eV.", "For light polarised along a, the ε₂ of the transitions between bands is already over 1 at 0.3 eV, the lowest energy that is looked at, so no onset is given. A clear window, in which it stays under 1 just above the plasmon, is looked for only where the plasmon lies under 5 eV.", "At 633 nm, by axis, ε is 2.9 + 25i along a, 3.6 + 22i along b and −10 + 25i along c. Depending on the polarisation, it reflects 56% along a, 53% along b and 66% along c, a contrast of 12 points by the unrounded values.", "The absorption of a small sphere of it in water has no strong, clear peak between 0.5 and 5 eV, but rises to 71 μm² per μm³ by 5 eV. The sphere's plasmon needs ε₁ near −3.5 and a small ε₂.", "From 1.40 eV to 2.45 eV, ε₁ is negative for one polarisation and positive for another, and that is the widest of several such stretches. But to count as hyperbolic it has to be larger in size than ε₂ in both, and no such range is 0.05 eV wide. Within that stretch it comes nearest at 1.92 eV, where ε is 2.7 + 25i along a, 3.6 + 23i along b and −10 + 27i along c."]}, "run_times": {"this_property": ["r²SCAN single point with independent-particle optics (4 atoms, 2,700 k-points, 58 empty bands, k·p interpolation between 1,350 of the k-points, spin-polarised): 2.0 min on 16 vCPUs (Intel Xeon)."]}}